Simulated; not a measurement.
{"formula": "HgReO4Cl", "space_group": "C2/m", "property": "Bader charges", "method": {"name": "r²SCAN+rVV10, with Bader's analysis of the density", "program": "our DFT code", "known_error": "In our tests on over 100 crystals, our DFT code's and VASP's mean charges of an element differed by 0.01 e in the median, and by about 0.3 e at most, in perchlorates, where our DFT code's match a calculation with all the electrons."}, "notes": ["A Bader charge is not an oxidation state: in a salt it's usually smaller, and in an alloy it also counts how the atoms share the space.", "Our own script averages the atoms' charges, and gives any maximum of the density on a bond between two like atoms of a non-metal or metalloid to those atoms.", "The values leave out spin–orbit coupling.", "The remaining notes are on the crystal's structure and ground state.", "In a crystal of molecules, the gap in r²SCAN+rVV10 was typically 35 to 45% narrower than by G₀W₀ in our tests."], "structure": {"cell": {"a": 10.869, "b": 7.512, "c": 7.371, "beta": 119.15}, "sites": [["Hg", "4i", 0.1996, 0, 0.128], ["Re", "4i", 0.3807, 0, 0.7029], ["O", "4i", 0.3526, 0, 0.4482], ["O", "4i", 0.439, 0, 0.1325], ["O", "8j", 0.1959, 0.3137, 0.2604], ["Cl", "4i", 0.0393, 0, 0.7751]], "relaxed_in": "r²SCAN+rVV10", "starting_structure": "a calculated one from the Alexandria database"}, "values": {"mean_charges_e": {"Hg": 1.13, "Re": 2.96, "O": -0.92, "Cl": -0.43}, "mean_basin_volumes_Å3": {"Hg": 21.3, "Re": 11.6, "O": 16.4, "Cl": 31.6}}, "ground_state": {"method": "r²SCAN+rVV10", "program": "our DFT code", "energy_above_hull_meV_per_atom": 27, "magnetic_order": "none"}, "run_times": {"this_property": ["Our DFT code, r²SCAN+rVV10 single point with Bader charges (14 atoms, 144 k-points): 12 s on 16 vCPUs (Intel Xeon)."]}}